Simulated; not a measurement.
{"formula": "Nb2O2(SO4)3", "space_group": "Pna2_1", "property": "point defect", "of": {"defect": "Ta on Nb's site", "site": ["Nb", "4a", 0.0646, 0.1242, 0]}, "method": {"name": "r²SCAN supercell at one k-point, searched from several starting structures in PBEsol, relaxed in VASP, given its energies by single points in our DFT code, corrected for its size, and set against HSE06's band edges", "program": "VASP 6.6.1 for the supercells' structures, with our DFT code for their energies, our DFT code for the band edges and the permittivity, and pydefect 0.10.1 for the correction", "known_error": "Twenty-nine levels of Ti to Cu, nearly all in tetrahedral semiconductors, were 0.2 eV from measured ones on average, but both in gaps of over 3.5 eV were 0.8 too high, and localised holes were up to 0.8 eV too deep; formation energies were 0.5 eV off for Schottky and Frenkel pairs, nearly all in halides, and a like calculation of neutral oxygen vacancies was 0.8 eV off; those tests had no 4d or 5d guest. All those tests but the oxygen vacancies' had VASP's energies for the supercells, and not our DFT code's. The cells weren't relaxed again in our DFT code, which would usually change the energies only slightly. A capture's relaxation and emission peak are more sensitive to that."}, "notes": ["Where Ta has a partly filled d or f shell, its levels are less sure, since r²SCAN misplaces such a shell.", "An electron that might trap itself beside it wasn't sought. Only the nearest neighbours are listed, so longer bonds may be left out. In such a compound of Nb, HSE06's gap may be too wide as well as too narrow, and the levels' depths err with it. The edges' error also passes into the formation energies of charged states, and of those with a shallow or localised carrier.", "Spin–orbit coupling is left out, though it is strong in the 5d shell of Ta, so any level or spin that involves that shell is less sure.", "The remaining notes are on the crystal's structure and ground state.", "In a wide-gap oxide of Ti, V, Nb, Ta, Mo or W, the gap in r²SCAN is typically 0 to 15% below the measured edge of absorption, by our tests."], "values": {"host_band_gap_eV": 4.75, "stable_charges": [1, 0], "transition_levels": [{"charges": "+1/0", "above_valence_band_eV": 1.44, "below_conduction_band_eV": 3.31, "kind": "hole localised at the defect"}], "formation_energy_with_fermi_level_at_valence_band_top_eV": {"+2": null, "+1": -1.47, "0": -0.04}, "formation_energy_with_fermi_level_in_mid_gap_eV": -0.04, "growth_for_these_energies": {"favours_the_defect": "most", "chemical_potentials_from_elements_at_0_K_eV": {"Ta": -6.76, "Nb": -6.44}, "in_equilibrium_with": ["solid Ta₂O₂(SO₄)₃ (structure by analogy)"]}, "unpaired_electrons": {"+1": 1, "0": 0}, "capture_of_a_carrier": {"charge_before": 1, "captures": "electron", "zero_phonon_line_eV": 3.31, "relaxation_energy_eV": 1.49, "mean_phonon_energy_meV": 86, "huang_rhys_factor": 17.3, "classical_barrier_to_nonradiative_capture_eV": 0.55, "emission_peak_if_radiative_eV": 1.82, "emission_width_at_300_K_eV": 0.88}}, "structure": {"cell": {"a": 9.964, "b": 11.889, "c": 8.686}, "sites": [["Nb", "4a", 0.0646, 0.1242, 0], ["Nb", "4a", 0.1193, 0.6205, 0.0459], ["S", "4a", 0.0542, 0.1392, 0.4323], ["S", "4a", 0.1675, 0.496, 0.6546], ["S", "4a", 0.2413, 0.3562, 0.1101], ["O", "4a", 0.0074, 0.0389, 0.5185], ["O", "4a", 0.0386, 0.7667, 0.9661], ["O", "4a", 0.0533, 0.4615, 0.5463], ["O", "4a", 0.0581, 0.1161, 0.2694], ["O", "4a", 0.0691, 0.1312, 0.8069], ["O", "4a", 0.1141, 0.5739, 0.7689], ["O", "4a", 0.1234, 0.6497, 0.2348], ["O", "4a", 0.1282, 0.8218, 0.5386], ["O", "4a", 0.137, 0.281, 0.0421], ["O", "4a", 0.1869, 0.1733, 0.4917], ["O", "4a", 0.2121, 0.4693, 0.0445], ["O", "4a", 0.2368, 0.3996, 0.7109], ["O", "4a", 0.2425, 0.3546, 0.2736], ["O", "4a", 0.2459, 0.0627, 0.0427]], "relaxed_in": "r²SCAN", "starting_structure": "a measured one from the Crystallography Open Database"}, "ground_state": {"method": "r²SCAN", "program": "our DFT code", "energy_above_hull_meV_per_atom": 0, "magnetic_order": "none"}, "notes_on_the_results": {"notes": ["Charges from +2 to −2 were calculated, in a supercell of 76 atoms whose images lie 8.7 Å apart. There, at one mean-value k-point, away from Γ, VASP relaxed 18 defect structures with PBEsol, and then, with r²SCAN, the best at each charge that the defect held. A relaxation stops, often at its first step in the second functional, once it is predicted to gain under 4 meV more in the first or 8 meV in the second, and that gain is counted. One that runs out of steps may have up to 50 meV left. The size correction (after Kumagai and Oba) uses a static permittivity of 5.2 to 10.8 by axis. Of two sites it is on the one that is lowest at a charge of 0, by 0.00 eV in PBEsol. Its other charges were started only there, and on another site its levels may differ.", "Aligned by the mean electrostatic potential, HSE06's valence-band top lies 0.79 eV below r²SCAN's, and its conduction-band bottom 0.45 eV above r²SCAN's, whose gap is 3.50 eV with the supercell's settings. Unless it is said below, a deep level stays put while those edges move, so its depth changes by that edge's shift.", "The formation energies and levels are from single points in our DFT code with r²SCAN, at the same k-point, on the structures that VASP relaxed: the perfect cell's and the defect's at charges of +2 and 0, and also as the trapped hole distorts it. The elements' energies are our DFT code's too, as the chemical potentials are. The structures, the spins, the orbitals that decide which states count and the relaxation that follows a capture are VASP's. So are r²SCAN's own gap and band edges above, and the energy by which the perfect crystal traps a carrier, which therefore compares only roughly with the energies here. Any other structure's energy is VASP's, plus the two codes' difference at the nearest of those charges.", "At the level (+1/0) the hole is localised on a pair of O that were 2.45 Å apart. Its energy is taken from the orbital that it empties, in the distorted cell with that orbital filled, since r²SCAN would spread it out, and moves with the valence-band top from r²SCAN to HSE06.", "At a charge of 0, it has 5 O at 1.71 to 2.06 Å, where Nb had 5 O at 1.68 to 2.07 Å. At a charge of +1 the defect has the localised hole. It is shared by two O, which close from 2.45 to 2.27 Å and hold 58% and 33% of its orbital.", "At a charge of +1 the defect can capture an electron from the conduction-band bottom, which frees 3.31 eV. The atoms then move, by 3.8 amu^½ Å in mass-weighted distance, and give 1.49 eV to phonons, so the emission peaks at 1.82 eV. Of that relaxation, 0.38 eV is the correction for the cell's size, mostly for the ions' polarisation beyond it. The motion and its forces are only those within the cell. By the forces that set off that motion, the phonons' mean energy is 86 meV, and so the Huang–Rhys factor is 17. That makes the band 0.85 eV wide at half its height in the cold, and 0.88 eV at 300 K. The two states' parabolas cross 0.55 eV up, which is the classical barrier to capture without light. Any error in HSE06's gap passes into these energies. Stiff modes rule the phonons' mean energy, so the Huang–Rhys factor is a lower bound. This isn't the light of a transition within Ta's own d or f shells, which wasn't calculated. The electron is taken from its band's edge, though by this method it first traps itself in this crystal, by 0.91 eV, which would lower the zero-phonon line by as much. In our tests in GaN, this method's emission peaks were 0.15 to 0.9 eV too low.", "By this method a hole also traps itself in the perfect crystal, by 1.02 eV, so no more than the rest of its depth binds it to the defect.", "O₂ is taken as no richer than at 1000 K and 1 bar, and all else is at 0 K. With the Fermi level near enough to the valence-band top its energy is below zero, so it would form until it had pushed the Fermi level back. When neutral it costs about nothing, so it mixes freely with the host.", "With two or more holes, this defect may have a lower structure than the search found, since the atoms around it can then bond or move in more ways than were tried. So the values that this is likeliest to change aren't given, and the others are for the structures that were found."]}, "run_times": {"this_property": ["Our DFT code, r²SCAN single point (76 atoms, 12 k-points): 90 s on 4 vCPUs (Intel Xeon Platinum 8124M).", "Our DFT code, HSE06 single point with band energies (76 atoms, 4 k-points, bands at 3 k-points): 6.2 min on 32 vCPUs (Intel Xeon).", "Our DFT code, r²SCAN single point with band energies (76 atoms, 24 k-points, bands at 4 k-points): 94 s on 4 vCPUs (Intel Xeon 6975P-C).", "Our DFT code, r²SCAN DFPT Γ-point phonons, permittivity and Born charges with their ground state (76 atoms, 12 k-points, further k-points of its own for the field's response): 11 min on 16 vCPUs (Intel Xeon 6975P-C).", "pydefect, finite-size charge corrections, 23 runs: 2 to 5 s each on 4 vCPUs, summing to 66 s.", "Our DFT code, r²SCAN single point, 4 runs (76 atoms, 1 k-point): from 19 s to 43 s (charged cell) on 4 vCPUs (Intel Xeon), summing to 1.8 min.", "Our DFT code, r²SCAN single point with band energies (76 atoms, 24 k-points, bands at 11 k-points): 2.2 min on 4 vCPUs (Intel Xeon).", "Its runs, timed or not, include those on the perfect crystal, and any on an element, but not those behind its hull of competing phases."]}}